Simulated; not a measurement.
{"formula": "Cu2PtGa", "space_group": "Pmmn", "property": "plasma frequency and Fermi velocity", "method": {"name": "r²SCAN", "program": "The DFT code and BoltzTraP2 26.3.1", "known_error": "In our tests on 28 metals, its plasma frequencies missed the measured ones by 13% in the median and were mostly too high, most of all in the magnets Fe and FeSn, at 1.7 and 2.6 times the measured."}, "notes": ["BoltzTraP2 interpolated the bands from 833 irreducible k-points. The sums over the Fermi surface are at 300 K, without spin–orbit coupling. The plasma frequency is Drude's, unscreened. All electrons are taken to have one mean free path λ, which isn't calculated. Correlations that make electrons heavier are left out."], "caution": "The crystal's structure or ground state is in some doubt; see the notes after the results.", "values": {"plasma_frequency_eV": 6.6, "rms_fermi_velocity_1e5_m_per_s": 8.75, "resistivity_times_mean_free_path_1e-16_ohm_m2": 10.3, "lowest_plasma_frequency_eV": 5.71, "highest_plasma_frequency_eV": 7.57, "resistivity_times_mean_free_path_along_best_axis_1e-16_ohm_m2": 7.85, "resistivity_times_mean_free_path_along_worst_axis_1e-16_ohm_m2": 12.9}, "structure": {"origin_choice": 2, "cell": {"a": 4.232, "b": 5.196, "c": 4.773}, "sites": [["Cu", "4e", 0.25, 0.001, 0.145], ["Pt", "2a", 0.25, 0.25, 0.6458], ["Ga", "2b", 0.25, 0.75, 0.6711]], "relaxed_in": "r²SCAN", "starting_structure": "a calculated one from the Open Quantum Materials Database"}, "ground_state": {"method": "r²SCAN", "program": "dft", "energy_above_hull_meV_per_atom": 26, "magnetic_order": "none"}, "notes_on_the_results": {"notes": ["The plasma frequency is 7.57 eV along a, 6.40 along b and 5.71 along c, with a root mean square of 6.60. On their own k-mesh, these sums have 0.29 states per eV and atom at the Fermi level.", "The resistivity times λ is 7.85 × 10⁻¹⁶ Ω m² along a, 11.5 along b and 12.9 along c, with a harmonic mean of 10.3.", "The remaining notes are on the crystal's structure and ground state.", "Another structure of this formula, one from Alexandria in space group I-4m2, lies 12 meV per atom below the crystal."]}, "run_times": {"this_property": ["r²SCAN single point with band energies (8 atoms, 420 k-points, bands at 128 k-points): 21 s on 4 vCPUs (Intel Xeon).", "r²SCAN single point with band energies, 4 runs (8 atoms, 420 k-points): from 11 s (bands at 320 k-points) to 22 s (bands at 833 k-points) on 16 vCPUs, summing to 58 s.", "BoltzTraP2, band interpolation and Boltzmann transport, 3 runs (8 atoms, 6 bands): from 15 s (330 irreducible k-points) to 20 s (833 irreducible k-points) on 4 vCPUs (AMD EPYC), summing to 51 s.", "Together these used 20 vCPU-minutes."]}}